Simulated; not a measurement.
{"material": "P-6m2 MoC(11-20) on Pm-3n W(110)", "family": "joints between two conductors", "design": {"substrate": "W Pm-3n", "film": "MoC", "fit": 1}, "method": "One abrupt interface between two stoichiometric slabs in vacuum, at 0 K, with the film strained to the substrate. Indices are on the axes of each space group's standard setting. Each crystal was relaxed beforehand in r²SCAN+rVV10 in VASP. The learned potential PET-MAD ranked its faces and endings, and with D3 chose the arrangement, and but for magnetic metals and some other magnets set the film's thinning and inner displacements and each slab's far face, which DFT holds as they are. r²SCAN+rVV10 in our DFT code (PAW, 480 eV, dipole correction) relaxed up to 6 Å on each side of the interface, and the same atoms of each slab alone, for up to three pairs of endings. The values are those of the pair with the highest work of separation less the cost of its two cuts, which is the potential's less what the bare slabs gain in DFT.", "check_against_measurements": {"summary": "The works were compared with published values for 30 pairs. The 6 pairs of solid elements, whose values rest on estimated surface energies, were 0.27 J/m² off (root mean square), but the 24 of a metal on a carbide, nitride or boride, mostly measured as liquid drops and then raised by 28% (the median by which the solid metals' calculated surface energies exceed their liquids' measured surface tensions), were 1.3 J/m² too high on average, and their differences hardly beat predicting none (1.15 against 1.26 J/m²). The work functions of 41 faces, nearly all of elements, were 0.31 eV off, and 0.11 eV too low on average. Works between other compounds, and the distance, are unchecked. About a fifth of the library was added after this comparison: most of its magnets, ordered alloys and semimetals, every crystal of over 24 atoms, and those with Pr, Nd or a noble gas.", "properties": {"work of separation": {"bar": "missed, with an error in a change of 1.18 J/m², against a bar of 0.45 and 1.44 for predicting no change", "least_change_taken_as_resolved": "1.45 J/m²"}, "contact potential": {"bar": "missed, with an error in a change of 0.41 eV, against a bar of 0.30 and 0.82 for predicting no change", "least_change_taken_as_resolved": "0.45 eV"}}}, "warnings": ["Nothing tests how far the two crystals would react in time, or whether this interface could be grown. Other faces, endings or oxygen contents can give very different values."], "substrate": {"formula": "W", "space_group": "Pm-3n", "lattice_lengths_A": [5.037, 5.037, 5.037], "face": "(110)", "cells_in_the_ending": 1, "outer_planes_before_relaxing": "W, W₂ at 0.9 Å, W₂ at 1.8 Å, W₂ at 2.7 Å (the cut goes through a plane of W₂, and leaves it partly filled, with W)", "bare_work_function_eV": 4.12}, "film": {"formula": "MoC", "space_group": "P-6m2", "lattice_lengths_A": [2.909, 2.909, 2.82], "face": "(11-20)", "cells_in_the_ending": 1, "outer_planes_before_relaxing": "MoC, MoC at 1.5 Å, MoC at 2.9 Å", "on_the_relaxed_bare_face": "each element's outermost atom lies at a depth of 0.0 Å for Mo and 0.1 Å for C", "note": "The lattice lengths are the unstrained crystal's, and the bare levels the strained film's.", "bare_work_function_eV": 4.33}, "fit": "5 cells of MoC(11-20) on 2 of W(110), with [1-100] along [001], in 71.8 Å² and 144 atoms; the film is strained by +1.1% and +0.0% in the plane and −0.4% along its normal", "values": {"work_of_separation_J_per_m2": 5.49, "shortest_distance_across_A": 1.98, "contact_potential_eV": 0.21}, "standard_errors": {}, "definitions": {"work_of_separation_J_per_m2": "The energy to part the interface into two relaxed slabs, with the film still strained.", "shortest_distance_across_A": "The shortest distance between an atom of the substrate and one of the film.", "contact_potential_eV": "The film's work function less the substrate's, on the bare faces that join."}, "search": ["the learned potential PET-MAD, with D3's dispersion, relaxed 32 placings of 2 pairs of endings, and has a work of separation of 5.64 J/m² for this one", "W ends, before relaxing and in one cell of its face, in W, W₂ at 0.9 Å, W₂ at 1.8 Å, W₂ at 2.7 Å (the cut goes through a plane of W₂, and leaves it partly filled, with W)", "MoC ends, before relaxing and in one cell of its face, in MoC, MoC at 1.5 Å, MoC at 2.9 Å"], "other_endings": ["in the same DFT with W ending in W₂, W₂ at 0.9 Å, W₂ at 1.8 Å, W₂ at 2.7 Å, which ranks 0.81 J/m² behind: contact potential −0.50 eV and work of separation 4.51 J/m², with a bare work function of 4.82 eV for W and C–W nearest across (its joined cell's furthest atom, of W, moved 0.98 Å)"], "bonding": "shortest distance across 1.98 Å (C–W, the film's atom first); contacts within 1.17 times their covalent radii and 0.7 Å of both atoms' shortest: C–W 15.3 per nm² at 1.98–2.56 Å, Mo–W 18.1 per nm² at 2.46–3.06 Å", "structure": {"cell_A": [[5.037, 0.0, 0.0], [0.0, 14.247, 0.0], [0.0, 0.0, 38.4]], "symbols": "W W W W W W W W W W W W W W W W W W W W W W W W W W W W W W W W W W W W W W W W W W W W W W W W W W W W W W W W W W W W W W W W Mo C Mo C Mo C Mo C Mo C Mo C Mo C Mo C Mo C Mo C Mo C Mo C Mo C Mo C Mo C Mo C Mo C Mo C Mo C Mo C Mo C Mo C Mo C Mo C Mo C Mo C Mo C Mo C Mo C Mo C Mo C Mo C Mo C Mo C Mo C Mo C Mo C Mo C Mo C Mo C", "substrate_atoms": 64, "positions_from_the_learned_potential_A": [[0.01, 14.07, 6.75], [2.53, 6.5, 7.42], [0.01, 4.25, 7.61], [1.27, 1.75, 8.44], [3.78, 1.75, 8.44], [2.52, 4.45, 9.03], [0.0, 6.2, 9.15], [0.0, 3.55, 10.12], [2.52, 14.22, 10.09], [2.52, 2.7, 10.97], [5.03, 0.86, 10.99], [1.26, 5.33, 11.83], [3.78, 5.33, 11.84], [2.52, 0.89, 12.74], [0.0, 2.67, 12.74], [0.0, 0.0, 13.63], [2.52, 3.56, 13.63], [2.52, 6.23, 14.52], [0.0, 4.45, 14.52], [1.25, 1.77, 15.42], [3.76, 1.77, 15.44], [2.51, 4.44, 16.32], [5.02, 6.24, 16.27], [4.98, 3.59, 17.14], [2.53, 0.03, 17.24], [2.44, 2.61, 18.17], [5.01, 0.87, 18.19], [1.26, 5.4, 18.81], [3.76, 5.55, 19.09], [2.64, 0.64, 20.16], [4.86, 3.0, 19.62], [2.32, 3.61, 20.62], [0.01, 6.94, 6.75], [2.53, 13.63, 7.42], [0.01, 11.38, 7.61], [1.27, 8.88, 8.44], [3.78, 8.88, 8.44], [2.52, 11.57, 9.03], [0.0, 13.32, 9.15], [0.0, 10.67, 10.12], [2.52, 7.1, 10.09], [2.52, 9.83, 10.97], [5.03, 7.99, 10.99], [1.26, 12.46, 11.83], [3.78, 12.46, 11.84], [2.52, 8.01, 12.74], [0.0, 9.79, 12.74], [0.0, 7.12, 13.63], [2.52, 10.69, 13.63], [2.52, 13.36, 14.52], [0.0, 11.58, 14.52], [1.27, 8.9, 15.39], [3.79, 8.9, 15.4], [2.53, 11.59, 16.31], [0.01, 13.4, 16.31], [0.0, 10.72, 17.13], [2.56, 7.15, 17.17], [2.54, 9.73, 18.04], [0.08, 7.96, 18.06], [1.29, 12.48, 18.87], [3.82, 12.53, 19.07], [2.76, 7.89, 20.05], [0.06, 9.82, 19.6], [2.61, 10.7, 20.52], [2.88, 10.7, 31.65], [1.44, 12.12, 31.55], [0.45, 10.7, 30.32], [3.83, 12.12, 30.32], [2.95, 10.7, 28.86], [1.27, 12.12, 28.85], [0.43, 10.7, 27.42], [3.79, 12.12, 27.42], [2.94, 10.7, 25.97], [1.27, 12.13, 25.98], [0.42, 10.69, 24.56], [3.78, 12.13, 24.54], [2.92, 10.71, 23.15], [1.27, 12.2, 23.1], [0.32, 10.82, 21.85], [3.75, 12.19, 21.58], [2.88, 13.55, 31.65], [1.44, 0.72, 31.55], [0.45, 13.55, 30.32], [3.83, 0.72, 30.32], [2.95, 13.55, 28.86], [1.27, 0.72, 28.85], [0.43, 13.55, 27.42], [3.79, 0.73, 27.42], [2.95, 13.55, 25.97], [1.28, 0.72, 25.98], [0.43, 13.55, 24.54], [3.81, 0.71, 24.55], [2.95, 13.55, 23.06], [1.32, 0.66, 23.15], [0.4, 13.57, 21.51], [3.88, 0.7, 21.74], [2.88, 2.15, 31.65], [1.44, 3.57, 31.55], [0.45, 2.15, 30.32], [3.83, 3.57, 30.32], [2.95, 2.15, 28.86], [1.27, 3.57, 28.85], [0.43, 2.15, 27.42], [3.79, 3.58, 27.42], [2.96, 2.16, 25.96], [1.28, 3.59, 25.96], [0.46, 2.16, 24.57], [3.81, 3.6, 24.52], [3.0, 2.13, 23.1], [1.36, 3.59, 23.06], [0.48, 2.05, 21.85], [3.99, 3.5, 21.76], [2.88, 5.0, 31.65], [1.44, 6.42, 31.55], [0.45, 5.0, 30.32], [3.83, 6.42, 30.32], [2.95, 5.0, 28.86], [1.27, 6.42, 28.85], [0.43, 5.0, 27.42], [3.79, 6.43, 27.42], [2.95, 5.01, 25.93], [1.27, 6.43, 25.94], [0.44, 5.02, 24.49], [3.78, 6.45, 24.46], [2.97, 5.02, 23.04], [1.26, 6.44, 22.98], [0.36, 5.05, 21.63], [3.79, 6.46, 21.34], [2.88, 7.85, 31.65], [1.44, 9.27, 31.55], [0.45, 7.85, 30.32], [3.83, 9.27, 30.32], [2.95, 7.85, 28.86], [1.27, 9.27, 28.85], [0.43, 7.85, 27.42], [3.79, 9.27, 27.42], [2.94, 7.85, 25.94], [1.26, 9.25, 25.96], [0.41, 7.84, 24.48], [3.77, 9.24, 24.51], [2.92, 7.84, 22.97], [1.21, 9.25, 23.07], [0.39, 7.86, 21.52], [3.76, 9.27, 21.53]], "relaxed_positions_A": [[0.01, 14.07, 6.75], [2.53, 6.5, 7.42], [0.01, 4.25, 7.61], [1.27, 1.75, 8.44], [3.78, 1.75, 8.44], [2.52, 4.45, 9.03], [0.0, 6.2, 9.15], [0.0, 3.55, 10.12], [2.52, 14.22, 10.09], [2.52, 2.7, 10.97], [5.03, 0.86, 10.99], [1.26, 5.33, 11.83], [3.78, 5.33, 11.84], [2.52, 0.89, 12.74], [0.0, 2.67, 12.74], [0.0, 0.0, 13.63], [2.52, 3.56, 13.63], [2.52, 6.23, 14.52], [0.0, 4.45, 14.52], [1.25, 1.77, 15.42], [3.76, 1.77, 15.43], [2.5, 4.44, 16.32], [5.03, 6.24, 16.27], [4.99, 3.59, 17.15], [2.54, 0.02, 17.25], [2.45, 2.61, 18.15], [5.0, 0.9, 18.18], [1.3, 5.41, 18.86], [3.81, 5.62, 19.21], [2.71, 0.66, 20.16], [4.82, 3.03, 19.62], [2.28, 3.57, 20.66], [0.01, 6.94, 6.75], [2.53, 13.63, 7.42], [0.01, 11.38, 7.61], [1.27, 8.88, 8.44], [3.78, 8.88, 8.44], [2.52, 11.57, 9.03], [0.0, 13.32, 9.15], [0.0, 10.67, 10.12], [2.52, 7.1, 10.09], [2.52, 9.83, 10.97], [5.03, 7.99, 10.99], [1.26, 12.46, 11.83], [3.78, 12.46, 11.84], [2.52, 8.01, 12.74], [0.0, 9.79, 12.74], [0.0, 7.12, 13.63], [2.52, 10.69, 13.63], [2.52, 13.36, 14.52], [0.0, 11.58, 14.52], [1.27, 8.9, 15.39], [3.79, 8.9, 15.41], [2.53, 11.59, 16.3], [0.01, 13.41, 16.32], [0.0, 10.72, 17.13], [2.55, 7.14, 17.19], [2.54, 9.74, 18.04], [0.07, 7.98, 18.04], [1.3, 12.49, 18.89], [3.85, 12.53, 19.12], [2.72, 7.91, 20.05], [0.05, 9.82, 19.61], [2.58, 10.68, 20.53], [2.85, 10.65, 31.66], [1.42, 12.07, 31.56], [0.42, 10.65, 30.33], [3.8, 12.07, 30.33], [2.93, 10.65, 28.86], [1.24, 12.07, 28.86], [0.41, 10.65, 27.43], [3.77, 12.07, 27.42], [2.92, 10.64, 25.99], [1.25, 12.08, 25.99], [0.4, 10.65, 24.58], [3.77, 12.08, 24.55], [2.91, 10.67, 23.14], [1.27, 12.16, 23.1], [0.3, 10.78, 21.86], [3.75, 12.17, 21.51], [2.85, 13.5, 31.66], [1.42, 0.67, 31.56], [0.42, 13.5, 30.33], [3.8, 0.67, 30.33], [2.93, 13.5, 28.86], [1.24, 0.67, 28.86], [0.41, 13.5, 27.43], [3.77, 0.68, 27.42], [2.93, 13.5, 25.99], [1.26, 0.68, 26.0], [0.42, 13.5, 24.55], [3.79, 0.67, 24.57], [2.94, 13.5, 23.08], [1.31, 0.62, 23.17], [0.42, 13.51, 21.54], [3.86, 0.63, 21.78], [2.85, 2.1, 31.66], [1.42, 3.52, 31.56], [0.42, 2.1, 30.33], [3.8, 3.52, 30.33], [2.93, 2.1, 28.86], [1.24, 3.52, 28.86], [0.41, 2.1, 27.43], [3.77, 3.52, 27.42], [2.94, 2.11, 25.98], [1.26, 3.54, 25.98], [0.43, 2.1, 24.56], [3.79, 3.54, 24.53], [2.98, 2.08, 23.11], [1.32, 3.52, 23.04], [0.45, 1.96, 21.8], [3.97, 3.47, 21.75], [2.85, 4.95, 31.66], [1.42, 6.37, 31.56], [0.42, 4.95, 30.33], [3.8, 6.37, 30.33], [2.93, 4.95, 28.86], [1.24, 6.37, 28.86], [0.41, 4.95, 27.43], [3.77, 6.37, 27.42], [2.93, 4.96, 25.96], [1.25, 6.38, 25.96], [0.42, 4.96, 24.51], [3.77, 6.38, 24.49], [2.95, 4.96, 23.06], [1.24, 6.4, 23.01], [0.35, 5.02, 21.66], [3.76, 6.42, 21.35], [2.85, 7.8, 31.66], [1.42, 9.22, 31.56], [0.42, 7.8, 30.33], [3.8, 9.22, 30.33], [2.93, 7.8, 28.86], [1.24, 9.22, 28.86], [0.41, 7.8, 27.43], [3.77, 9.22, 27.42], [2.92, 7.8, 25.96], [1.25, 9.21, 25.98], [0.4, 7.8, 24.5], [3.75, 9.21, 24.51], [2.91, 7.79, 22.98], [1.2, 9.2, 23.07], [0.36, 7.82, 21.52], [3.75, 9.22, 21.52]], "largest_force_eV_per_A": 0.038}, "run_times": ["structure search with the learned potential PET-MAD and D3 (144 atoms): 266 s on 16 vCPUs (AMD EPYC).", "r²SCAN+rVV10 relaxation of a slab in our DFT code, 5 runs (64 to 144 atoms): 132 to 754 s each on 16 vCPUs (AMD EPYC, Intel Xeon).", "r²SCAN+rVV10 single point of a slab in our DFT code, 5 runs (64 to 144 atoms): 41 to 367 s each on 16 vCPUs (AMD EPYC)."]}